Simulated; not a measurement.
{"formula": "Ba6Ag2Al", "space_group": "Fmmm", "property": "plasma frequency and Fermi velocity", "method": {"name": "r²SCAN+rVV10", "program": "The DFT code and BoltzTraP2 26.3.1", "known_error": "In our tests on 28 metals, its plasma frequencies missed the measured ones by 13% in the median and were mostly too high, most of all in the magnets Fe and FeSn, at 1.7 and 2.6 times the measured."}, "notes": ["BoltzTraP2 interpolated the bands from 790 irreducible k-points. The sums over the Fermi surface are at 300 K, without spin–orbit coupling. The plasma frequency is Drude's, unscreened. All electrons are taken to have one mean free path λ, which isn't calculated. Correlations that make electrons heavier are left out.", "These are the figures of the magnetic order that is given, and can change much with that order."], "caution": "The crystal's structure or ground state is in some doubt; see the notes after the results.", "values": {"plasma_frequency_eV": 2.55, "rms_fermi_velocity_1e5_m_per_s": 3.4, "resistivity_times_mean_free_path_1e-16_ohm_m2": 27.4, "lowest_plasma_frequency_eV": 2.41, "highest_plasma_frequency_eV": 2.77, "resistivity_times_mean_free_path_along_best_axis_1e-16_ohm_m2": 23.5, "resistivity_times_mean_free_path_along_worst_axis_1e-16_ohm_m2": 30.1, "spin_polarisation_of_current_percent": 1}, "structure": {"cell": {"a": 5.851, "b": 15.304, "c": 17.473}, "sites": [["Ba", "8h", 0, 0.371, 0], ["Ba", "16m", 0, 0.125, 0.1683], ["Ag", "8i", 0, 0, 0.3387], ["Al", "4a", 0, 0, 0]], "relaxed_in": "r²SCAN+rVV10", "starting_structure": "a calculated one from the Alexandria database"}, "ground_state": {"method": "r²SCAN+rVV10", "program": "dft", "energy_above_hull_meV_per_atom": 17, "magnetic_order": "ferromagnetic", "kind_of_order_is_decided_in_this_method": false}, "notes_on_the_results": {"notes": ["The plasma frequency is 2.77 eV along a, 2.45 along c and 2.41 along b, with a root mean square of 2.55.", "The resistivity times λ is 23.5 × 10⁻¹⁶ Ω m² along a, 29.6 along c and 30.1 along b, with a harmonic mean of 27.4.", "The mean plasma frequency is 1.79 eV for the spin of the positive moments and 1.81 eV for the spin of the negative moments, which add in squares. In these sums the two spins have 0.45 and 0.48 states per eV and atom, with root-mean-square velocities of 3.42 and 3.38 × 10⁵ m/s. With one relaxation time, the current's spin polarisation is 1%, in favour of the spin of the negative moments.", "The remaining notes are on the crystal's structure and ground state.", "The magnetic order is undecided, since no order with opposed spins was tried. DFT often gives a metal weak moments that the real one lacks, so this one's may not be real."]}, "run_times": {"this_property": ["r²SCAN+rVV10 single point with band energies, 7 runs (9 atoms, 324 k-points, spin-polarised): from 58 s (bands at 44 k-points) to 96 s (bands at 320 k-points) on 16 vCPUs (AMD EPYC), summing to 9.2 min.", "BoltzTraP2, band interpolation and Boltzmann transport, 4 runs (9 atoms, 14 bands): from 3 s (259 irreducible k-points) to 5 s (790 irreducible k-points) on 4 vCPUs (AMD EPYC), summing to 16 s.", "Together these used 2.5 vCPU-hours."]}}